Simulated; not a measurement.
{"formula": "YCrO4", "space_group": "I4_1/amd", "property": "relaxed structure and ground state", "method": {"name": "optB86b-vdW", "program": "VASP 6.6.1", "in_general": "The crystal is relaxed with density functional theory in VASP, a plane-wave PAW code, using optB86b-vdW, a nonlocal van der Waals functional, with spin. DFT starts from a learned potential's guess (PET-MAD or PET-OMat) where that lies near the starting structure, and from the starting structure too where the guess goes far. A few collinear magnetic orders are tried wherever a moment survives, and the relaxation keeps the starting symmetry unless such an order lowers it. All this is at 0 K, for perfectly ordered crystals, without zero-point energy, spin–orbit coupling or a Hubbard U. VASP gives the energies, forces and stresses, and our own optimiser moves the atoms and the cell, with the stress corrected for the finite cutoff.", "caveats": ["This functional's exchange is a GGA's, which makes a magnetic insulator's gap far too narrow, or closes it. In our test rev-vdW-DF2 gave NiCl₂ 1.0 eV, where HSE06 gave 4.2.", "The ground state's runs didn't search the filling of the open d or f shell, so a state of lower energy, perhaps with a gap, may have been missed."]}, "notes": ["This functional's exchange is a GGA's, which makes a magnetic insulator's gap far too narrow, or closes it. In our test rev-vdW-DF2 gave NiCl₂ 1.0 eV, where HSE06 gave 4.2."], "structure": {"origin_choice": 2, "cell": {"a": 7.115, "c": 6.248}, "sites": [["Y", "4a", 0, 0.75, 0.125], ["Cr", "4b", 0, 0.25, 0.375], ["O", "16h", 0, 0.0662, 0.2012]], "relaxed_in": "optB86b-vdW", "starting_structure": "a measured one from the Crystallography Open Database", "before_relaxation": {"space_group": "I4_1/amd", "origin_choice": 2, "cell": {"a": 7.112, "c": 6.251}, "sites": [["Y", "4a", 0, 0.75, 0.125], ["Cr", "4b", 0, 0.25, 0.375], ["O", "16h", 0, 0.068, 0.207]]}}, "values": {"volume_Å3_per_atom": 13.18, "density_g_per_cm3": 4.3, "formation_energy_eV_per_atom": -2.802, "band_gap_eV": 0.0, "magnetic_order": "ferromagnetic", "net_spin_moment_μB_per_formula_unit": 1.0, "largest_atomic_spin_moment_μB": 0.74}, "measured": ["Measured at an unlisted temperature: a = 7.112 Å and c = 6.251 Å (Comptes Rendus Hebdomadaires des Seances de l'Academie des Sciences 259, 411, 1964; COD 1008143). The relaxed volume is the same. In the measured cell, the relaxed fractional coordinates put every atom within 0.04 Å of its measured place."], "notes_on_the_results": {"notes": ["Relaxed YCrO₄: space group I4_1/amd, 12 atoms in the primitive cell, 13.18 Å³ per atom, 4.30 g/cm³", "Neighbours: Y has 8 O (4 at 2.30 and 4 at 2.42 Å) [distorted YO₈ triangular dodecahedron]. Cr has 4 O at 1.70 Å [CrO₄ tetrahedron, angles 101 to 114°]. O has 1 Cr at 1.70 Å and 2 Y at 2.30 and 2.42 Å. The shortest Y–Cr distance is 3.12 Å, Y–Y 3.89 Å and Cr–Cr 3.89 Å.", "Formation energy: −2.802 eV per atom, from hcp Y (space group P6_3/mmc), antiferromagnetic bcc Cr (space group Im-3m) and O₂ molecules.", "Magnetism: ferromagnetic, with a net moment of 1.00 μB per formula unit (μ₀M = 0.147 T). The moments within atomic spheres, whose radii are about 0.4 of each atom's shortest bond and so grow with it, are Cr 0.74 μB.", "This is the lowest state found from 17 collinear starts. On the structure relaxed from parallel spins, rougher runs with fewer k-points give the states these energies in meV per Cr, by the share of Cr–Cr pairs that are opposed: parallel, 0; half at 3.89 Å, half at 5.92 Å and all at 7.12 Å, +9.0; half at 3.89 Å, all at 5.92 Å and none at 7.12 Å, +15.7; 1/4 at 3.89 Å, half at 5.92 Å and half at 7.12 Å, +21; all at 3.89 Å, none at 5.92 Å and none at 7.12 Å, +32. The list leaves out further states, from +34 up.", "The Cr ions lie on a symmetry axis with their d level partly filled. Uniform strains that split it led to no clearly lower state, but no run started from a Jahn–Teller distortion that alternates from ion to ion. So optB86b-vdW could have missed a gap that needs such a distortion, or an order of the orbitals or charges.", "Band gap (optB86b-vdW): none, so it is a metal. The density of states at the Fermi level, averaged over about 0.1 eV, is 0.77 per eV per atom. Its spin polarisation is 100%, in favour of the majority spin. It is a half-metal: the minority spin has a gap of 2.66 eV, with the Fermi level 2.52 eV above the gap's lower edge."]}, "run_times": {"this_calculation": ["VASP, optB86b-vdW single point, 15 runs (12 atoms): from 72 s (5×5×5 k-mesh, light settings) to 4.9 min (4×4×4 k-mesh, spin-polarised, light settings) on 16 vCPUs, summing to 38 min.", "VASP, optB86b-vdW single point, 8 runs (spin-polarised, light settings): from 4.2 min (24 atoms, 36 k-points) to 23 min (48 atoms, 32 k-points) on 32 vCPUs (AMD EPYC), summing to 67 min.", "The learned potential PET-OMat, finite-difference Hessian to precondition DFT's relaxation, 3 runs (12 atoms): 8 to 12 s each on 4 vCPUs, summing to 28 s.", "VASP, optB86b-vdW relaxation, 3 runs (12 atoms, spin-polarised): from 8.2 min (5×5×5 k-mesh, 3 steps) to 3.0 h (5×5×5 k-mesh, 11 steps) on 16 vCPUs, summing to 3.6 h.", "VASP, optB86b-vdW single point with band energies (12 atoms, 7×7×7 k-mesh, bands at 104 k-points, spin-polarised): 9.9 min on 16 vCPUs (Intel Xeon).", "Together these used 106 vCPU-hours."]}}